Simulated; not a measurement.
{"film": "ZrAl3", "face": "D0₂₃-ZrAl₃(110)", "precursor": "ZrCpCl3", "co_reactants": ["AlH3(N(CH3)3)"], "abbreviations": {"CpH": "cyclopentadiene, C5H6", "Cp": "cyclopentadienyl, C5H5"}, "about": "A calculated cycle of thermal atomic layer deposition (ALD), in growth on one face of the film itself, so it says nothing of nucleation on another material. Its values are calculated, and use a measurement only where they say so. The precursor and the process may never have been tried, and volatility wasn't calculated. * marks an adsorbed species, (g) a gas and (s) a solid. Formulas show which atoms are joined, and no multiple bonds.", "caveat": "In rev-vdW-DF2's tests of this slab with Cl, CO and an adatom, a finer k-mesh than the energies' moved an energy of adsorption by up to 0.03 eV (1.9%), a wider cell (where the site was the same) by 0.01 eV (0.7%), and more held layers by 0.05 eV (3.6%), where the percentages are of those energies' mean size. The film is taken to be this form of the crystal, though it may grow in another, or be amorphous.", "series": ["Thermal ALD on D0₂₃-ZrAl₃(110) with AlH3(N(CH3)3), in which the metal's precursor changes", "Thermal ALD on D0₂₃-ZrAl₃(110) from ZrCpCl3, in which the co-reactant changes", "Thermal ALD from ZrCpCl3 and AlH3(N(CH3)3), in which the film or its face changes"], "conditions": "ZrCpCl3 at 10 Pa for 2 s, then AlH3(N(CH3)3) at 100 Pa for 10 s, each followed by 5 s in vacuum.", "method": {"slab": "The slab was cut from the crystal at rev-vdW-DF2's lattice (a = 4.007, c = 17.296 Å), and is 8.6 Å thick, with its lowest 57% of atoms held and Al outermost. In rev-vdW-DF2 it had the lowest surface energy of 26 endings of 5 low-index faces that aren't polar, each in its smallest cell, at chemical potentials midway between those of the film's equilibria with its two neighbouring solids.", "dft": "Plane-wave PAW DFT in our DFT code. Each adsorbed fragment and each step was calculated alone on a slab about 11 to 14 Å wide. Learned potentials proposed poses and paths, and rev-vdW-DF2 gave the structures and the adsorbates' harmonic vibrations. r²SCAN+rVV10, optB88-vdW and RPBE are single points on those. optB88-vdW is close kin to rev-vdW-DF2, so their agreement shows little. RPBE has no dispersion, and can leave a molecule unbound on those structures, which acts as a false barrier to its landing, so its kinetics means little for bulky precursors.", "network": "The steps were listed by rule: the loss of each ligand, the scissions of small fragments, chosen transfers of H and of ligands, and the ways to volatile products. A step outside that list may be faster. A metal complex or silane that any of our cycles doses is taken only in the pose in which it lands, even where a step makes it on the face. Some have a form that is lower by 0.2 to about 2 eV, so such a step can be far too slow. A larger ligand breaks down only by the one or two routes that a rough search with the learned potential PET-MAD found easiest, and takes H in one order. That choice matters: for one Ru precursor, adding other cycles' carbon fragments cut the growth 7 to 600 times, and the precursor's own deposition thousands of times. The co-reactant by itself runs on all this cycle's steps, which depend on the precursor's ligands, so its own deposit, and whether growth counts as self-limited, can differ greatly between cycles on one face.", "rates": "Harmonic transition-state theory, on the adsorbates' own modes less a saddle's lowest, with those under 50 cm⁻¹ raised to that, and ideal gases with their full entropy. There's no tunnelling, and equivalent paths count once. Diffusion and a molecule's landing in its adsorbed state are assumed to have no barrier. An atom joins or leaves a solid, with no barrier, as a bare adatom. On a flat face a lone one usually lies well above the solid, so the last ligand may leave more easily at a real step or island. A metal atom can also do so with one of the face's O, as at a kink, and in a further run with one halogen. Either can give etching, which may or may not be real. Where DFT's layers of a compound film's own elements, or of Al or Zn, gather into islands, atoms also pass straight between those and the solids, which can speed etching as well as growth, though a step's values are a lone adatom's. Other atoms first have to leave theirs.", "simulation": "Our own mean-field rate equations, with 15 sites a nm² and nothing fitted to measurements, ran from the clean face for up to 100 cycles. Residues can go on building up for thousands, so even a growth that isn't marked as still changing may later fall, or stop. By-products never return, one with a metal, Si or B but no C or H leaves no faster than its vapour pressure in that functional allows (where it isn't also a reactant, and the calculated solids and 100 Pa of O2 can make it up; RPBE's is often many powers of ten above the others', and can give false etching), and the face keeps its structure. In a cycle, residues stay on top and block the face, and a solid that their chemical potentials favour is only noted. The precursor was also run by itself, on the steps that all its cycles on this face share, and once more with its metal's carbides, nitrides, oxides and phosphides free to grow and one atomic layer of the film within reach. Any carbon of its own can also become graphite, with no barrier, in a third such run, and in no other. In those three its own O, and its N except on a nitride, are crowded as its other fragments are. No other solid has a surface of its own, so the model can miss the growth of an oxide that ends a real window. The cycles ended sooner only where they repeated exactly, or were very slow to integrate. Any others are marked as still changing if their deposit varied by over 5% plus 0.005 atoms a nm² in the last 30, unless they swing. A swing's mean can depend on the time steps. The metal and each calculated compound of the film's two elements can grow, with no barrier to nucleation or to mixing, though a bare metal atom reaches a compound only through its pure solid, and one atomic layer of the earlier film can react in each cycle, or in the whole of a reactant's run by itself. Many windows rest on that depth. Bare foreign adatoms that are under 1e-20 a site name no solid, unless the face also holds islands of them, or bare carbon chains.", "crowding": "A fragment's binding weakens as in DFT's layers of it, or of one with the same two or more atoms other than H, and steeply beyond the densest, which a small cell can make too sharp for a large ligand. Any other, and NH3, is raised by the layer's spreading pressure times its van der Waals footprint, and if it's volatile by at most its binding. Any attraction in DFT's layers is left out, unless single atoms gather into islands. A gas with a calculated vapour pressure counts as volatile above 1e-4 Pa, a sharp switch that can itself start or stop the growth. Only this cycle's own layers lend their curves, so another cycle on this face may crowd the same fragment differently. A molecule that may lie on top of the layer takes almost no room, so one that evaporates slowly can pile up past a layer. A metal complex's saddle is raised as its reactants are, and any other by the mean of its two sides. There are no hydrogen bonds between unlike species, so NH3 and H2O are hindered too much. In 5678 of our rev-vdW-DF2 calculations of a fragment or a saddle in a layer of another, made after this rule was chosen, the mean rise was 0.52 eV, and 0.80 eV by this rule, whose mean error was 0.50 eV (77% of the rises' mean size). 40% of those layers were of O, CO, Cl or F, and 75% on pure metals. A full layer can jam, since a step's products need their whole size in it, which can give a false lack of growth. Growth can be very sensitive to those sizes: making one residue 7% smaller cut one cycle's a hundredfold, and giving fragments that differ only in H their own sizes, in place of one, moved some onsets by over 200 K, in several functionals alike. The model also assumes that H crowds only H, that bare metal atoms crowd only each other, that a co-reactant's own O, N, halogen, Si, B, Al or Zn species crowd only each other (but for O beside a halide or oxide precursor), and that all the rest crowd each other. In DFT's layers those groups do crowd each other. The assumption stands in for a real layer's defects and for reactions on top of it, so the groups' amounts can add up to more than a real face holds. One further run has a single group. Where a layer was calculated in two cells, and its lone fragment binds more strongly in the wider one than in the narrower, that gain is left out, as is any smaller repulsion. Once off its Al, the alane's amine is crowded with the precursor's residues, on its own layer's curve, but is raised by at most its binding."}, "checks_against_measurements": ["This model missed our pass mark against published processes (70% of each outcome right, and temperatures within 50 K, better than guessing their median and 75% in order). So did an earlier version, whose cases guided its changes. It ran at its own doses, on flat faces, and is fitted to no case, but wasn't built blind to any. Growth counted, self-limited or not, at any temperature that the paper tried, unless one foreign solid stayed favoured. The figures are rev-vdW-DF2's. Its new cases are too few for a pass. Of 6 processes that grew the metal, it grew it in 3, but all of those are just old cases with one more dose. In 6 that grew an oxide or a nitride, it grew no metal, but nothing else either. For 7 precursors, its temperatures of decomposition were a mean 219 K from the published ones (42% of the absolute temperature; +162 K with its sign), or 120 K (23%; +40 K) if their carbon can become graphite, against 85 K for guessing their median. Many of the published ones are only upper bounds, and one is disputed. On the old cases, which are no test of the changes, it grew the metal in 19 of the 24 that did (RPBE in 4, and rev-vdW-DF2 in 2 if every adsorbate crowds every other), and wrongly in 3 of the 11 that didn't. It was off by 78 K (16%; +58 K) in 18 lowest reported temperatures of growth, against 47 K for guessing, and by 267 K (50%; +255 K) in 8 of decomposition, or 126 K (24%; +37 K) with graphite, against 86 K. Temperatures outside 50 to 650 °C count as those ends, and without graphite 9 of the 15 precursors didn't decompose below 650 °C. Most of the processes that grew the metal burn the ligands of Ru, Rh or Ir, and none confirms the model's growth from a chloride, or of a silicide or an aluminide.", "The model also missed our pass mark on published processes for Co, Cu, Ni, Pt, W and four nitrides, with no silicide or aluminide among them. They were listed beforehand, but the model was then changed after runs on closely related cycles, and a few weren't calculated. In rev-vdW-DF2 it grew the metal in 13 of 15 that did (7 if every adsorbate crowds every other, and 4 in RPBE), though two of those were only a Cu precursor's own decomposition. The count stayed at 13 until more of nitrogen's steps were added, which made it 14, but that came after these results had been seen, so the gain is no test. It grew the metal in just 2 of 12 more that had been set aside as poorer tests. It grew a conducting nitride in 2 of 10 that did, and only from 450 °C. Of 28 that gave an oxide, another nitride or nothing, it wrongly grew the conductor in 11 (4 with that crowding), and nothing in 14. With O₂ or O₃ as the only co-reactant, all 12 processes of Co, Cu, Ni and W really gave oxides, but it gave the metal in 7. It was off by a mean 122 K (23% of the absolute temperature; +89 K with its sign) in 11 lowest reported temperatures of growth, most of all on the nitrides, against 79 K for guessing their median. In 11 temperatures of decomposition, many only bounds and none on Cu or Ni, it was off by 264 K (51%; +264 K), or 135 K (26%; +84 K) with graphite, against 66 K. Those figures count as 650 °C the 2 that didn't grow below that, and the 7 that didn't decompose (1 with graphite).", "Against the tabulated enthalpies of 26 whole reactions of 12 precursors (halides, carbonyls and RuO₄), for each molecule of precursor, the mean absolute error was 1.57 eV (47% of the mean size) in rev-vdW-DF2, 1.59 (47%) in r²SCAN+rVV10, 1.94 (57%) in optB88-vdW and 1.76 (52%) in RPBE. Every one was too far uphill in every method, so the methods' spread doesn't show this error. VASP repeated three of them in all but RPBE, and was a further 0.05 to 0.36 eV uphill (2% to 13% of the error). In rev-vdW-DF2, 93 differences between them of over 0.3 eV (5.1 on average) were 15% off, and 95% had the right sign. So rev-vdW-DF2 missed our pass mark (0.5 eV and 15%). For 3 that burn two precursors' ligands, the mean absolute error was 5.53 eV (8.9% of the mean size) in rev-vdW-DF2, 4.46 (7.1%) in r²SCAN+rVV10, 5.67 (9.1%) in optB88-vdW and 4.88 (7.8%) in RPBE. So rev-vdW-DF2 missed our pass mark (the same).", "Against 15 barriers of small molecules on Ru, Rh, Ir and NiAl, derived from measurements (three are those of functionals that match molecular beams, one of them RPBE), the mean absolute error was 0.41 eV (46% of the mean size) in rev-vdW-DF2, 0.50 (55%) in r²SCAN+rVV10, 0.35 (39%) in optB88-vdW and 0.16 (18%) in RPBE. On average rev-vdW-DF2 put the 7 from the gas 0.56 eV (77%) too low, the 5 splittings on the surface 0.29 eV (31%) too low and the 3 recombinations 0.28 eV (22%) too high. In rev-vdW-DF2, 29 differences between them of over 0.2 eV (0.87 on average) were 58% off, and 86% had the right sign. So rev-vdW-DF2 missed our pass mark (0.2 eV and 25%, with differences under 50% off and 85% right in sign). RPBE met it. Trends between faces are barely tested. No measured case had a halogen, a precursor or a large ligand, or was on Mo or a silicide.", "Against 9 binding energies of H, O and small molecules on Ru, Rh and Ir, derived from measurements, the mean absolute error was 0.33 eV (29% of the mean size) in rev-vdW-DF2, 0.49 (43%) in r²SCAN+rVV10, 0.33 (29%) in optB88-vdW and 0.29 (25%) in RPBE. In rev-vdW-DF2, all of them were too strong. RPBE's error is mostly that of NH₃ and two alkanes, which it binds too weakly or not at all. In rev-vdW-DF2, 7 differences between them of over 0.2 eV (0.61 on average) were 25% off, and 100% had the right sign. So rev-vdW-DF2 missed our pass mark (0.2 eV and 25%, with differences under 50% off and 85% right in sign). Trends between faces are barely tested. No measured case had a halogen, a precursor or a large ligand, or was on Mo or a compound."], "this_network": {"fragments": 91, "steps": {"with a saddle": 133, "with no saddle on their lowest proposed path": 1, "with an estimated top": 6, "dropped, since a fragment of theirs falls apart by itself": 1}, "layers": 18}, "how_steps_are_given": "Each functional's list is the reaction energy and the barrier (electronic, in eV), and log10 of the rate constant per second at 200, 300 and 400 °C. All are for the bare face, and count from reactants that lie apart, so crowding changes them. A rate is the constant times each reactant's coverage, and a landing's is for one site at its dose's pressure. The bonds and the prefactor are rev-vdW-DF2's, and the prefactor goes with the electronic barrier at 300 °C. The lists of fastest steps rank only scissions, chosen transfers and desorption, and not additions or most other reverse steps, which may be faster.", "cycle": {"simulation": "rev-vdW-DF2's at 400 °C", "outcome": "the cycles deposit an excess of the co-reactant's metal; the co-reactant by itself, from the clean face, goes on depositing its own metal", "route": "A closed route for one unit of film, which doesn't run at any useful rate. It's pieced together from the commonest steps in any of that simulation's cycles, with a preference for taking up a co-reactant and for ordinary by-products.", "net": {"reaction": "ZrCpCl3(g) + 5 AlH3(N(CH3)3)(g) → ZrAl3(s) + AlCp(g) + AlCl3(g) + 5 N(CH3)3(g) + 15/2 H2(g)", "electronic energy, and free energy at 200, 300 and 400 °C with each gas at 1 bar, in eV": {"rev-vdW-DF2": [1.44, -3.77, -4.77, -5.78], "r²SCAN+rVV10": [1.89, -3.32, -4.32, -5.33], "optB88-vdW": [2.32, -2.89, -3.89, -4.9], "RPBE": [0.17, -5.04, -6.04, -7.05]}, "agreement": "The functionals agree on the sign at 300 °C, where they differ by up to 2.15 eV, or 45% of its mean size."}, "doses": [{"dose": "ZrCpCl3", "sum": "ZrCpCl3(g) + Zr(cyclo[CCHCHCHCH])* + 4 Al* → ZrAl3(s) + Zr(Cp)* + AlCl3(g) + cyclo[CCCHCHCH]* + 1/2 H2(g)", "steps": [{"step": "ZrCpCl3(g) → ZrCpCl3*", "rev-vdW-DF2": [-1.64, 0.0, 3.7, 3.7, 3.6], "r²SCAN+rVV10": [-1.73, 0.0, 3.7, 3.7, 3.6], "optB88-vdW": [-1.66, 0.0, 3.7, 3.7, 3.6], "RPBE": [-0.15, 0.0, -0.9, -0.9, -0.9]}, {"step": "ZrCpCl3* → ZrCpCl2* + Cl*", "rev-vdW-DF2": [-0.51, 0.1, 11.6, 11.8, 11.9], "r²SCAN+rVV10": [-0.52, 0.12, 11.4, 11.6, 11.7], "optB88-vdW": [-0.47, 0.11, 11.5, 11.7, 11.9], "RPBE": [-0.65, 0.07, 11.9, 12.1, 12.2], "bonds_at_the_saddle": "Zr–Cl 3.22 Å", "log10_prefactor": 12.7}, {"step": "ZrCpCl2* → ZrCpCl* + Cl*", "rev-vdW-DF2": [-0.2, 0.39, 8.8, 9.5, 10.0], "r²SCAN+rVV10": [-0.21, 0.45, 8.1, 8.9, 9.5], "optB88-vdW": [-0.17, 0.39, 8.7, 9.4, 9.9], "RPBE": [-0.31, 0.36, 9.1, 9.8, 10.2], "bonds_at_the_saddle": "Zr–Cl 3.45 Å", "log10_prefactor": 12.9}, {"step": "ZrCpCl* → Zr(Cp)* + Cl*", "rev-vdW-DF2": [-0.09, 0.53, 7.4, 8.4, 9.1], "r²SCAN+rVV10": [-0.06, 0.61, 6.6, 7.7, 8.5], "optB88-vdW": [-0.09, 0.52, 7.5, 8.5, 9.2], "RPBE": [-0.23, 0.46, 8.2, 9.0, 9.6], "bonds_at_the_saddle": "Zr–Cl 3.46 Å", "log10_prefactor": 13.0}, {"step": "Zr(cyclo[CCHCHCHCH])* → Zr* + cyclo[CCHCHCHCH]*", "rev-vdW-DF2": [1.69, 2.29, -10.9, -6.7, -3.7], "r²SCAN+rVV10": [1.77, 2.48, -12.9, -8.3, -5.1], "optB88-vdW": [1.63, 2.25, -10.5, -6.3, -3.4], "RPBE": [1.57, 2.3, -10.9, -6.7, -3.8], "bonds_at_the_saddle": "Zr–C 3.70 Å", "log10_prefactor": 13.5}, {"step": "cyclo[CCHCHCHCH]* → cyclo[CCCHCHCH]* + H*", "rev-vdW-DF2": [-0.02, 0.97, 3.9, 5.4, 6.5], "r²SCAN+rVV10": [-0.03, 0.94, 4.2, 5.6, 6.7], "optB88-vdW": [0.04, 1.06, 2.9, 4.6, 5.8], "RPBE": [0.32, 1.26, 0.8, 2.8, 4.3], "bonds_at_the_saddle": "C–H 1.59 Å", "log10_prefactor": 14.0}, {"step": "Al* + Cl* → AlCl*", "rev-vdW-DF2": [0.34, 0.62, 6.2, 7.3, 8.1], "r²SCAN+rVV10": [0.29, 0.7, 5.2, 6.5, 7.5], "optB88-vdW": [0.33, 0.59, 6.4, 7.5, 8.3], "RPBE": [0.24, 0.61, 6.2, 7.4, 8.2], "bonds_at_the_saddle": "Al–Cl 2.81 Å", "log10_prefactor": 12.7}, {"step": "AlCl* + Cl* → AlCl2*", "rev-vdW-DF2": [-0.1, 0.17, 10.8, 11.2, 11.4], "r²SCAN+rVV10": [-0.02, 0.27, 9.8, 10.3, 10.6], "optB88-vdW": [-0.12, 0.15, 11.0, 11.3, 11.5], "RPBE": [-0.02, 0.21, 10.3, 10.8, 11.0], "bonds_at_the_saddle": "Al–Cl 3.08 Å", "log10_prefactor": 12.6}, {"step": "AlCl2* + Cl* → AlCl3*", "rev-vdW-DF2": [0.02, 0.16, 10.7, 11.0, 11.2], "r²SCAN+rVV10": [-0.03, 0.16, 10.6, 10.9, 11.1], "optB88-vdW": [-0.02, 0.15, 10.8, 11.1, 11.3], "RPBE": [0.08, 0.23, 9.9, 10.3, 10.6], "bonds_at_the_saddle": "Al–Cl 2.97 Å", "log10_prefactor": 12.4}, {"step": "AlCl3* → AlCl3(g)", "rev-vdW-DF2": [2.21, 2.21, -6.4, -2.5, 0.3], "r²SCAN+rVV10": [2.31, 2.31, -7.4, -3.3, -0.4], "optB88-vdW": [2.2, 2.2, -6.2, -2.3, 0.4], "RPBE": [1.38, 1.38, 2.5, 4.9, 6.5], "log10_prefactor": 17.0}, {"step": "2 H* → H2*", "times": "1/2", "note": "Its top is the highest of several saddles.", "rev-vdW-DF2": [0.5, 1.0, 2.9, 4.7, 6.0], "r²SCAN+rVV10": [0.6, 1.1, 1.8, 3.8, 5.2], "optB88-vdW": [0.48, 1.07, 2.1, 4.1, 5.5], "RPBE": [0.38, 1.03, 2.6, 4.5, 5.8], "bonds_at_the_saddle": "H–H 1.08 Å", "log10_prefactor": 13.5}, {"step": "H2* → H2(g)", "times": "1/2", "rev-vdW-DF2": [0.06, 0.06, 11.4, 11.4, 11.3], "r²SCAN+rVV10": [0.05, 0.05, 11.5, 11.4, 11.4], "optB88-vdW": [0.07, 0.07, 11.3, 11.3, 11.2], "RPBE": [-0.01, 0.0, 12.1, 11.9, 11.8], "log10_prefactor": 11.9}, {"step": "Zr* → Zr(s)", "reaction_energy_eV": {"rev-vdW-DF2": -0.55, "r²SCAN+rVV10": -0.43, "optB88-vdW": -0.56, "RPBE": -0.34}}, {"step": "Zr(s) + Al* → ZrAl(s)", "reaction_energy_eV": {"rev-vdW-DF2": -0.96, "r²SCAN+rVV10": -1.11, "optB88-vdW": -0.94, "RPBE": -0.94}}, {"step": "2 ZrAl(s) + Al* → Zr2Al3(s)", "times": "1/2", "reaction_energy_eV": {"rev-vdW-DF2": -0.76, "r²SCAN+rVV10": -0.85, "optB88-vdW": -0.74, "RPBE": -0.7}}, {"step": "1/3 Zr2Al3(s) + Al* → 2/3 ZrAl3(s)", "times": "3/2", "reaction_energy_eV": {"rev-vdW-DF2": -0.47, "r²SCAN+rVV10": -0.51, "optB88-vdW": -0.44, "RPBE": -0.42}}]}, {"dose": "AlH3(N(CH3)3)", "sum": "5 AlH3(N(CH3)3)(g) + Zr(Cp)* + cyclo[CCCHCHCH]* → AlCp(g) + Zr(cyclo[CCHCHCHCH])* + 4 Al* + 5 N(CH3)3(g) + 7 H2(g)", "steps": [{"step": "AlH3(N(CH3)3)(g) → AlH3(N(CH3)3)*", "times": "5", "rev-vdW-DF2": [-1.72, 0.0, 4.9, 4.9, 4.9], "r²SCAN+rVV10": [-1.93, 0.0, 4.9, 4.9, 4.9], "optB88-vdW": [-1.66, 0.0, 4.9, 4.9, 4.9], "RPBE": [-0.9, 0.0, 4.9, 4.9, 4.9]}, {"step": "AlH3(N(CH3)3)* → AlH2(N(CH3)3)* + H*", "times": "5", "note": "Its top isn't a converged saddle, but is held where a learned potential's was.", "rev-vdW-DF2": [-0.1, 0.07, 12.0, 12.1, 12.2], "r²SCAN+rVV10": [-0.12, 0.08, 11.9, 12.0, 12.1], "optB88-vdW": [-0.06, 0.08, 11.9, 12.0, 12.1], "RPBE": [-0.13, 0.06, 12.1, 12.2, 12.3], "log10_prefactor": 12.7}, {"step": "AlH2(N(CH3)3)* → AlH(N(CH3)3)* + H*", "times": "4", "rev-vdW-DF2": [0.16, 0.36, 10.0, 10.7, 11.1], "r²SCAN+rVV10": [0.2, 0.43, 9.2, 10.0, 10.5], "optB88-vdW": [0.18, 0.37, 9.9, 10.5, 11.0], "RPBE": [0.14, 0.36, 10.0, 10.7, 11.1], "bonds_at_the_saddle": "Al–H 3.24 Å", "log10_prefactor": 13.8}, {"step": "AlH2(N(CH3)3)* → AlH2* + N(CH3)3*", "rev-vdW-DF2": [0.06, 0.63, 6.7, 7.9, 8.7], "r²SCAN+rVV10": [0.12, 0.77, 5.3, 6.7, 7.7], "optB88-vdW": [0.05, 0.6, 7.1, 8.2, 9.0], "RPBE": [0.08, 0.53, 7.9, 8.9, 9.6], "bonds_at_the_saddle": "Al–N 3.02 Å", "log10_prefactor": 13.5}, {"step": "AlH(N(CH3)3)* → Al(N(CH3)3)* + H*", "times": "4", "rev-vdW-DF2": [0.05, 0.37, 9.1, 9.8, 10.3], "r²SCAN+rVV10": [-0.02, 0.41, 8.6, 9.4, 9.9], "optB88-vdW": [0.08, 0.36, 9.2, 9.9, 10.4], "RPBE": [-0.07, 0.34, 9.4, 10.1, 10.5], "bonds_at_the_saddle": "Al–H 2.85 Å", "log10_prefactor": 13.0}, {"step": "Zr(Cp)* → Zr(cyclo[CCHCHCHCH])* + H*", "rev-vdW-DF2": [0.56, 1.76, -4.6, -1.7, 0.4], "r²SCAN+rVV10": [0.59, 1.84, -5.6, -2.5, -0.3], "optB88-vdW": [0.58, 1.83, -5.4, -2.3, -0.1], "RPBE": [0.76, 1.98, -7.0, -3.6, -1.2], "bonds_at_the_saddle": "C–H 1.61 Å", "log10_prefactor": 13.8}, {"step": "Al(N(CH3)3)* → Al* + N(CH3)3*", "times": "4", "rev-vdW-DF2": [-0.34, 0.4, 9.4, 10.1, 10.6], "r²SCAN+rVV10": [-0.28, 0.57, 7.6, 8.6, 9.3], "optB88-vdW": [-0.35, 0.36, 9.8, 10.4, 10.8], "RPBE": [-0.18, 0.33, 10.2, 10.7, 11.1], "bonds_at_the_saddle": "Al–N 3.15 Å", "log10_prefactor": 13.6}, {"step": "N(CH3)3* → N(CH3)3(g)", "times": "5", "rev-vdW-DF2": [1.15, 1.15, 5.4, 7.3, 8.6], "r²SCAN+rVV10": [1.26, 1.26, 4.3, 6.4, 7.8], "optB88-vdW": [1.2, 1.2, 4.9, 6.9, 8.2], "RPBE": [0.39, 0.39, 13.0, 13.1, 13.1], "log10_prefactor": 17.4}, {"step": "AlH2* → AlH* + H*", "rev-vdW-DF2": [0.02, 0.26, 11.1, 11.6, 11.9], "r²SCAN+rVV10": [-0.04, 0.31, 10.6, 11.1, 11.5], "optB88-vdW": [0.05, 0.27, 10.9, 11.4, 11.7], "RPBE": [0.0, 0.27, 11.0, 11.5, 11.8], "bonds_at_the_saddle": "Al–H 3.15 Å", "log10_prefactor": 13.8}, {"step": "cyclo[CCCHCHCH]* + H* → cyclo[CCHCHCHCH]*", "rev-vdW-DF2": [0.02, 1.0, 2.6, 4.5, 5.8], "r²SCAN+rVV10": [0.03, 0.97, 2.9, 4.7, 6.0], "optB88-vdW": [-0.04, 1.03, 2.3, 4.2, 5.6], "RPBE": [-0.32, 0.94, 3.1, 4.9, 6.2], "bonds_at_the_saddle": "C–H 1.59 Å", "log10_prefactor": 13.2}, {"step": "cyclo[CCHCHCHCH]* + H* → (Cp)*", "rev-vdW-DF2": [-0.28, 0.95, 3.2, 4.9, 6.1], "r²SCAN+rVV10": [-0.3, 0.99, 2.8, 4.5, 5.8], "optB88-vdW": [-0.25, 1.07, 1.9, 3.8, 5.2], "RPBE": [-0.3, 1.12, 1.4, 3.4, 4.9], "bonds_at_the_saddle": "C–H 1.67 Å", "log10_prefactor": 13.2}, {"step": "AlH* + (Cp)* → AlH(Cp)*", "rev-vdW-DF2": [-0.21, 0.25, 9.7, 10.1, 10.4], "r²SCAN+rVV10": [-0.18, 0.33, 8.8, 9.4, 9.8], "optB88-vdW": [-0.2, 0.25, 9.6, 10.0, 10.4], "RPBE": [-0.18, 0.31, 9.0, 9.5, 9.9], "bonds_at_the_saddle": "Al–C 2.42 Å", "log10_prefactor": 12.3}, {"step": "AlH(Cp)* → Al(Cp)* + H*", "rev-vdW-DF2": [0.05, 0.19, 11.1, 11.4, 11.7], "r²SCAN+rVV10": [-0.01, 0.16, 11.3, 11.6, 11.8], "optB88-vdW": [0.09, 0.19, 11.1, 11.4, 11.7], "RPBE": [-0.1, 0.09, 12.1, 12.3, 12.4], "bonds_at_the_saddle": "Al–H 2.50 Å", "log10_prefactor": 13.1}, {"step": "Al(Cp)* → AlCp(g)", "rev-vdW-DF2": [1.79, 1.79, -2.1, 1.0, 3.2], "r²SCAN+rVV10": [2.12, 2.12, -5.6, -1.9, 0.7], "optB88-vdW": [1.7, 1.7, -1.2, 1.8, 3.8], "RPBE": [1.19, 1.19, 4.3, 6.3, 7.7], "log10_prefactor": 16.7}, {"step": "2 H* → H2*", "times": "7", "values": "as above"}, {"step": "H2* → H2(g)", "times": "7", "values": "as above"}]}]}, "competing_reactions": {"fastest_steps_of_each_reactant_and_ligand": {"ZrCpCl3*": [{"step": "ZrCpCl3* → ZrCpCl2* + Cl*", "values": "as above"}, {"step": "ZrCpCl3* + AlH2* → ZrCpCl2* + AlH2Cl*", "rev-vdW-DF2": [-0.65, 0.3, 9.1, 9.7, 10.1], "r²SCAN+rVV10": [-0.73, 0.3, 9.1, 9.7, 10.1], "optB88-vdW": [-0.64, 0.26, 9.4, 10.0, 10.3], "RPBE": [-0.85, 0.23, 9.8, 10.2, 10.6], "bonds_at_the_saddle": "Zr–Cl 3.15 Å, Cl–Al 2.62 Å", "log10_prefactor": 12.3}, {"step": "ZrCpCl3* + AlH3* → ZrCpCl2* + AlH3Cl*", "note": "In DFT further bonds parted beyond its top.", "rev-vdW-DF2": [-0.17, 0.51, 7.4, 8.3, 8.9], "r²SCAN+rVV10": [-0.18, 0.53, 7.2, 8.1, 8.8], "optB88-vdW": [-0.11, 0.54, 7.1, 8.0, 8.7], "RPBE": [-0.29, 0.6, 6.4, 7.5, 8.3], "bonds_at_the_saddle": "Zr–Cl 2.77 Å, Cl–Al 2.90 Å", "log10_prefactor": 12.8}, {"step": "ZrCpCl3* → ZrCpCl3(g)", "rev-vdW-DF2": [1.64, 1.64, 1.7, 4.6, 6.6], "r²SCAN+rVV10": [1.73, 1.73, 0.8, 3.8, 5.9], "optB88-vdW": [1.66, 1.66, 1.5, 4.4, 6.4], "RPBE": [0.15, 0.15, 13.0, 13.1, 13.1], "log10_prefactor": 19.0}], "AlH3(N(CH3)3)*": [{"step": "AlH3(N(CH3)3)* → AlH2(N(CH3)3)* + H*", "values": "as above"}, {"step": "AlH3(N(CH3)3)* → AlH3* + N(CH3)3*", "rev-vdW-DF2": [-0.21, 0.71, 6.0, 7.2, 8.1], "r²SCAN+rVV10": [-0.21, 0.83, 4.6, 6.1, 7.1], "optB88-vdW": [-0.23, 0.71, 6.0, 7.2, 8.1], "RPBE": [-0.22, 0.58, 7.3, 8.3, 9.0], "bonds_at_the_saddle": "Al–N 3.17 Å", "log10_prefactor": 13.4}, {"step": "AlH3(N(CH3)3)* → AlH3(N(CH3)3)(g)", "rev-vdW-DF2": [1.72, 1.72, -0.4, 2.8, 4.9], "r²SCAN+rVV10": [1.93, 1.93, -2.5, 1.0, 3.4], "optB88-vdW": [1.66, 1.66, 0.4, 3.4, 5.4], "RPBE": [0.9, 0.9, 8.4, 10.0, 11.0], "log10_prefactor": 17.9}], "(Cp)*": [{"step": "(Cp)* → cyclo[CCHCHCHCH]* + H*", "rev-vdW-DF2": [0.28, 1.22, 1.5, 3.5, 4.9], "r²SCAN+rVV10": [0.3, 1.29, 0.8, 2.9, 4.4], "optB88-vdW": [0.25, 1.32, 0.5, 2.7, 4.2], "RPBE": [0.3, 1.41, -0.5, 1.8, 3.4], "bonds_at_the_saddle": "C–H 1.67 Å", "log10_prefactor": 14.2}], "N(CH3)3*": [{"step": "N(CH3)3* → N(CH3)3(g)", "values": "as above"}, {"step": "N(CH3)3* → CH3N(CH2)CH3* + H*", "rev-vdW-DF2": [-0.19, 1.46, -1.1, 1.3, 3.0], "r²SCAN+rVV10": [-0.2, 1.53, -1.9, 0.6, 2.4], "optB88-vdW": [-0.21, 1.51, -1.6, 0.9, 2.7], "RPBE": [-0.05, 1.56, -2.2, 0.4, 2.3], "bonds_at_the_saddle": "C–H 1.52 Å", "log10_prefactor": 14.1}]}, "the_precursor_alone": {"about": "One dose and purge of the precursor on the clean face at 400 °C, in rev-vdW-DF2's simulation.", "gases_given_off_less_taken_up_per_nm2": {"ZrCpCl3(g)": -3.0, "H2(g)": 2.9, "ZrCl4(g)": 2.1, "AlCp(g)": 0.24, "AlCl(g)": 0.22, "C2H2(g)": 0.17, "AlCl3(g)": 0.08}, "left_on_each_nm2": {"CCHCHCC*": 0.76, "cyclo[CCCHCHCH]*": 0.72, "C*": 0.71, "Zr(cyclo[CCHCHCHCH])*": 0.54, "C2*": 0.4, "Zr(Cp)*": 0.3}, "one_of_its_routes": "ZrCpCl3(g) → 1/4 Zr(Cp)* + 3/4 ZrCl4(g) + 3/4 cyclo[CCCHCHCH]* + 3/4 H2(g)", "steps": [{"step": "ZrCpCl3(g) → ZrCpCl3*", "values": "as above"}, {"step": "ZrCpCl3* → ZrCpCl2* + Cl*", "times": "1/4", "values": "as above"}, {"step": "ZrCpCl3* → Zr(cyclo[CCHCHCHCH])Cl3* + H*", "times": "3/4", "note": "In DFT further bonds parted beyond its top.", "rev-vdW-DF2": [-0.26, 0.88, 4.7, 6.0, 7.0], "r²SCAN+rVV10": [-0.29, 0.9, 4.4, 5.8, 6.8], "optB88-vdW": [-0.23, 0.94, 4.1, 5.5, 6.6], "RPBE": [-0.05, 1.04, 3.0, 4.6, 5.8], "bonds_at_the_saddle": "C–H 1.49 Å", "log10_prefactor": 13.8}, {"step": "Zr(cyclo[CCHCHCHCH])Cl3* → ZrCl3* + cyclo[CCHCHCHCH]*", "times": "3/4", "rev-vdW-DF2": [1.02, 1.48, -1.0, 1.7, 3.6], "r²SCAN+rVV10": [1.18, 1.65, -2.8, 0.3, 2.4], "optB88-vdW": [0.98, 1.39, 0.0, 2.6, 4.4], "RPBE": [0.67, 1.13, 2.7, 4.8, 6.3], "bonds_at_the_saddle": "Zr–C 4.09 Å", "log10_prefactor": 14.7}, {"step": "ZrCpCl2* → ZrCpCl* + Cl*", "times": "1/4", "values": "as above"}, {"step": "ZrCpCl* → Zr(Cp)* + Cl*", "times": "1/4", "values": "as above"}, {"step": "cyclo[CCHCHCHCH]* → cyclo[CCCHCHCH]* + H*", "times": "3/4", "values": "as above"}, {"step": "ZrCl3* + Cl* → ZrCl4*", "times": "3/4", "rev-vdW-DF2": [-0.47, 0.5, 7.4, 8.4, 9.0], "r²SCAN+rVV10": [-0.55, 0.57, 6.6, 7.7, 8.5], "optB88-vdW": [-0.49, 0.46, 7.9, 8.7, 9.3], "RPBE": [-0.35, 0.46, 7.9, 8.7, 9.3], "bonds_at_the_saddle": "Zr–Cl 5.70 Å", "log10_prefactor": 12.8}, {"step": "ZrCl4* → ZrCl4(g)", "times": "3/4", "rev-vdW-DF2": [2.44, 2.44, -7.7, -3.3, -0.3], "r²SCAN+rVV10": [2.6, 2.6, -9.4, -4.8, -1.6], "optB88-vdW": [2.44, 2.44, -7.7, -3.3, -0.3], "RPBE": [1.11, 1.11, 6.5, 8.4, 9.7], "log10_prefactor": 18.1}, {"step": "2 H* → H2*", "times": "3/4", "values": "as above"}, {"step": "H2* → H2(g)", "times": "3/4", "values": "as above"}]}, "by_thermodynamics": {"about": "Each reactant's most favourable overall reaction by itself or with the film, whatever its rate, among the calculated solids and this network's gases, by rev-vdW-DF2's free energy at 300 °C.", "ZrCpCl3": {"reaction": "19/13 ZrAl3(s) + ZrCpCl3(g) → 11/13 Al4C3(s) + AlCl3(s) + 32/13 ZrC(s) + 5/2 H2(g)", "electronic energy, and free energy at 200, 300 and 400 °C with each gas at 1 bar, in eV": {"rev-vdW-DF2": [-2.57, -3.41, -3.46, -3.52], "r²SCAN+rVV10": [-2.83, -3.67, -3.71, -3.77], "optB88-vdW": [-3.34, -4.19, -4.23, -4.29], "RPBE": [0.41, -0.43, -0.48, -0.54]}, "agreement": "The functionals agree on the sign at 300 °C, where they differ by up to 3.75 eV, or 126% of its mean size."}, "AlH3(N(CH3)3)": {"reaction": "12/13 ZrAl3(s) + AlH3(N(CH3)3)(g) → 9/13 Al4C3(s) + AlN(s) + 12/13 ZrC(s) + 6 H2(g)", "electronic energy, and free energy at 200, 300 and 400 °C with each gas at 1 bar, in eV": {"rev-vdW-DF2": [-2.7, -6.27, -6.79, -7.33], "r²SCAN+rVV10": [-2.85, -6.42, -6.94, -7.49], "optB88-vdW": [-3.21, -6.78, -7.3, -7.84], "RPBE": [-1.3, -4.87, -5.4, -5.94]}, "agreement": "The functionals agree on the sign at 300 °C, where they differ by up to 1.90 eV, or 29% of its mean size."}}, "decomposition_in_the_gas": {"method": "Single points in Gaussian bases in our DFT code, on PBE0-D3(BJ) structures, for the single steps that a search with the learned potential OrbMol-v2 found likeliest. Saddles have transition-state theory's rates, and bonds that break without one a ceiling, from rejoining at every collision. The rates are for 10 Pa of the vapour in 100 Pa of N2, and are forward ones alone, so less is lost where the products rejoin. Surfaces, chains and routes of several steps aren't counted, and can be far faster. Against 5 measured rates of silanes' and aluminium alkyls' eliminations at high pressure, the rates were off by a mean factor of 18.1 in ωB97M-V, 19.8 in PBE0-D3(BJ) and 86.0 in r²SCAN-D4. As free-energy barriers, in ωB97M-V, 8 differences between them of over 0.2 eV (0.68 on average) were 29% off, and 100% had the right sign. So ωB97M-V missed our pass mark (tenfold, with differences under 50% off and 85% right in sign). No transition metal's rate was checked, nor the slowing at low pressure. These rates aren't in the simulation.", "ZrCpCl3": {"fastest_at_400_°C": "ZrCpCl3 → ZrCl3 + Cp", "log10 of a ceiling on the calculated channels' forward rate per second at 200, 300 and 400 °C": {"ωB97M-V": [-26.3, -18.4, -12.9], "PBE0-D3(BJ)": [-25.7, -17.9, -12.4], "r²SCAN-D4": [-24.3, -16.7, -11.4], "ωB97M(2)": [-27.6, -19.5, -13.8], "CCSD(T)": [-27.1, -19.1, -13.4]}}, "AlH3(N(CH3)3)": {"fastest_at_400_°C": "AlH3(N(CH3)3) → AlH3 + N(CH3)3", "log10 of a ceiling on the calculated channels' forward rate per second at 200, 300 and 400 °C": {"ωB97M-V": [2.3, 4.2, 5.3], "PBE0-D3(BJ)": [2.3, 4.2, 5.3], "r²SCAN-D4": [2.0, 4.1, 5.2], "ωB97M(2)": [2.2, 4.2, 5.3], "CCSD(T)": [2.1, 4.1, 5.3]}}}}, "simulated_growth": {"about": "Simulated every 25 °C. Growth is the metal's atoms a nm² in the last cycle, and counts from 0.15. It's unlimited, as in chemical vapour deposition, if it's over 30 or if a dose of the precursor by itself still deposits over a quarter as much after 200 to 1,900 s of it, on the shared steps, which lack any traps or routes that this cycle's add. That deposit may then still be changing, by tenfold or more. What one reactant deposits otherwise is named at about that share, and etching is a net loss of the metal. Such rates assume an endless supply of gas. Self-limited growth needn't be saturated, since the cycle may clear the residues that stop a reactant by itself. A window is where growth is self-limited, the metal's share of the deposit is within 9 at.% of the film's, the precursor doesn't go on depositing with its residues, and no foreign solid is named. One is named only if it's favoured at the end of every dose (in unlimited growth, of the precursor's), among the elements and the incomplete set of compounds, nearly all binary, that were calculated. The face also has to hold over one atom a nm² of each of its foreign elements, even if only in whole ligands, so a solid may be favoured within a window too. Of several, the one that gains most for each of its atoms is named, though another may be more stable. All four functionals put every checked deposition from a halide, a carbonyl or RuO4 too far uphill, by about half of its enthalpy's mean size, so a lack of growth, or etching, may be false even where they agree.", "doubt": "The precursor's carbon has no sink in the model's main runs, so any that stays shuts the face, and limits the growth by assumption. A lack of deposition by the precursor alone, or a window's upper end, is therefore no sign that it's stable. In the other limit, if its carbon can also become graphite with no barrier, which may be too easy, the precursor alone first goes on depositing at 450 °C in rev-vdW-DF2. Only bare C atoms and chains become graphite, so any other fragments can jam the face, and delay that by over 100 K.", "rev-vdW-DF2": {"outcomes": {"50 to 125 °C": "the cycles deposit an excess of the co-reactant's metal; the co-reactant by itself, from the clean face, goes on depositing its own metal", "150 °C": "the cycles deposit an excess of the co-reactant's metal, with solid Al4C3 favoured; the co-reactant by itself, from the clean face, goes on depositing its own metal", "175 to 450 °C": "the cycles deposit an excess of the co-reactant's metal; the co-reactant by itself, from the clean face, goes on depositing its own metal", "475 to 500 °C": "the cycles deposit an excess of the co-reactant's metal, off the film's composition; the co-reactant by itself, from the clean face, goes on depositing its own metal", "525 to 550 °C": "the cycles deposit an excess of the co-reactant's metal, off the film's composition, with solid Al4C3 favoured; the co-reactant by itself, from the clean face, goes on depositing its own metal", "575 to 650 °C": "the cycles deposit an excess of the co-reactant's metal, off the film's composition; a dose converts or removes nearly all of the main solid within reach, so the amounts may depend on that assumed depth; the co-reactant by itself, from the clean face, goes on depositing its own metal"}, "°C": [100, 150, 200, 250, 300, 350, 400], "Zr in a cycle": [0, 0, 0, 0, 0, 0, 0], "Al in a cycle": [8600, 140000, 1200000, 5200000, 11000000, 11000000, 11000000], "Zr from the precursor alone, with no sink for its carbon": [0, 0, 0, 0, 0, 0, 0], "Zr from the precursor alone, if its residues can form solids, and its carbon graphite, with no barrier": [0, 0, 0, 0, 0, 0.0063, 0.038], "atoms from AlH3(N(CH3)3) alone, in one dose after a long exposure of the clean face": [12000, 170000, 1200000, 5200000, 11000000, 11000000, 11000000], "C left in broken ligands by its first dose": [0.019, 0.49, 2.1, 5.7, 9.6, 11, 12]}, "r²SCAN+rVV10": {"outcomes": {"50 to 150 °C": "the cycles deposit an excess of the co-reactant's metal; the co-reactant by itself, from the clean face, goes on depositing its own metal", "175 to 225 °C": "the cycles deposit an excess of the co-reactant's metal, with solid Al4C3 favoured; the co-reactant by itself, from the clean face, goes on depositing its own metal", "250 to 425 °C": "the cycles deposit an excess of the co-reactant's metal; the co-reactant by itself, from the clean face, goes on depositing its own metal", "450 to 550 °C": "the cycles deposit an excess of the co-reactant's metal, off the film's composition; the co-reactant by itself, from the clean face, goes on depositing its own metal", "575 to 625 °C": "the cycles deposit an excess of the co-reactant's metal, off the film's composition, with solid Al4C3 favoured; the co-reactant by itself, from the clean face, goes on depositing its own metal", "650 °C": "the cycles deposit an excess of the co-reactant's metal, off the film's composition; a dose converts or removes nearly all of the main solid within reach, so the amounts may depend on that assumed depth; the co-reactant by itself, from the clean face, goes on depositing its own metal"}, "°C": [100, 150, 200, 250, 300, 350, 400], "Zr in a cycle": [0, 0, 0, 0, 0, 0, 0.027], "Al in a cycle": [290, 8600, 110000, 990000, 4200000, 10000000, 11000000], "Zr from the precursor alone, with no sink for its carbon": [0, 0, 0, 0, 0, 0, 0], "Zr from the precursor alone, if its residues can form solids, and its carbon graphite, with no barrier": [0, 0, 0, 0, 0.014, 0, 0.0064], "atoms from AlH3(N(CH3)3) alone, in one dose after a long exposure of the clean face": [490, 13000, 150000, 1000000, 4200000, 10000000, 11000000], "C left in broken ligands by its first dose": [0, 0.11, 0.99, 2.4, 4.3, 8.9, 11]}, "optB88-vdW": {"outcomes": {"50 to 125 °C": "the cycles deposit an excess of the co-reactant's metal; the co-reactant by itself, from the clean face, goes on depositing its own metal", "150 to 225 °C": "the cycles deposit an excess of the co-reactant's metal, with solid Al4C3 favoured; the co-reactant by itself, from the clean face, goes on depositing its own metal", "250 to 450 °C": "the cycles deposit an excess of the co-reactant's metal; the co-reactant by itself, from the clean face, goes on depositing its own metal", "475 °C": "the cycles deposit an excess of the co-reactant's metal, off the film's composition; the co-reactant by itself, from the clean face, goes on depositing its own metal", "500 to 550 °C": "the cycles deposit an excess of the co-reactant's metal, off the film's composition, with solid Al4C3 favoured; the co-reactant by itself, from the clean face, goes on depositing its own metal", "575 to 650 °C": "the cycles deposit an excess of the co-reactant's metal, off the film's composition; a dose converts or removes nearly all of the main solid within reach, so the amounts may depend on that assumed depth; the co-reactant by itself, from the clean face, goes on depositing its own metal"}, "°C": [100, 150, 200, 250, 300, 350, 400], "Zr in a cycle": [0, 0, 0, 0, 0, 0, 0.0055], "Al in a cycle": [400, 9400, 99000, 520000, 2200000, 5600000, 9200000], "Zr from the precursor alone, with no sink for its carbon": [0, 0, 0, 0, 0, 0, 0], "Zr from the precursor alone, if its residues can form solids, and its carbon graphite, with no barrier": [0, 0, 0, 0, 0, 0, 0.034], "atoms from AlH3(N(CH3)3) alone, in one dose after a long exposure of the clean face": [570, 10000, 100000, 640000, 3000000, 7700000, 11000000], "still_changing_in_the_last_cycle": "250 °C", "C left in broken ligands by its first dose": [0.0056, 0.2, 1.1, 4.4, 8.4, 9.5, 9.3]}, "RPBE": {"outcomes": {"50 to 500 °C": "the cycles deposit an excess of the co-reactant's metal; the co-reactant by itself, from the clean face, goes on depositing its own metal", "525 to 650 °C": "the cycles deposit an excess of the co-reactant's metal, off the film's composition; the co-reactant by itself, from the clean face, goes on depositing its own metal"}, "°C": [100, 150, 200, 250, 300, 350, 400], "Zr in a cycle": [0, 0, 0, 0, 0, 0, 0], "Al in a cycle": [300, 5400, 50000, 300000, 1200000, 3200000, 5900000], "Zr from the precursor alone, with no sink for its carbon": [0, 0, 0, 0, 0, 0, 0.0052], "Zr from the precursor alone, if its residues can form solids, and its carbon graphite, with no barrier": [0, 0, 0, 0, 0, 0, 0.0059], "atoms from AlH3(N(CH3)3) alone, in one dose after a long exposure of the clean face": [300, 5400, 50000, 300000, 1200000, 3200000, 5900000], "C left in broken ligands by its first dose": [0, 0, 0, 0, 0, 0.028, 0.19]}, "rev-vdW-DF2, if every adsorbate crowds every other": {"50 to 150 °C": "the cycles deposit an excess of the co-reactant's metal; the co-reactant by itself, from the clean face, goes on depositing its own metal", "175 to 200 °C": "the cycles deposit an excess of the co-reactant's metal, with solid Al4C3 favoured; the co-reactant by itself, from the clean face, goes on depositing its own metal", "225 to 475 °C": "the cycles deposit an excess of the co-reactant's metal; the co-reactant by itself, from the clean face, goes on depositing its own metal", "500 °C": "the cycles deposit an excess of the co-reactant's metal, off the film's composition; the co-reactant by itself, from the clean face, goes on depositing its own metal; the precursor by itself deposits more if its residues can form ZrC", "525 to 550 °C": "the cycles deposit an excess of the co-reactant's metal, off the film's composition; the co-reactant by itself, from the clean face, goes on depositing its own metal", "575 °C": "the cycles deposit an excess of the co-reactant's metal, off the film's composition; the co-reactant by itself, from the clean face, goes on depositing its own metal; the precursor by itself deposits more if its residues can form ZrC", "600 to 650 °C": "the cycles deposit an excess of the co-reactant's metal, off the film's composition; a dose converts or removes nearly all of the main solid within reach, so the amounts may depend on that assumed depth; the co-reactant by itself, from the clean face, goes on depositing its own metal; the precursor by itself deposits more if its residues can form ZrC"}, "rev-vdW-DF2, if a metal atom can join or leave the film with one halogen, as at a kink": {"50 to 125 °C": "the cycles deposit an excess of the co-reactant's metal; the co-reactant by itself, from the clean face, goes on depositing its own metal", "150 °C": "the cycles deposit an excess of the co-reactant's metal, with solid Al4C3 favoured; the co-reactant by itself, from the clean face, goes on depositing its own metal", "175 to 450 °C": "the cycles deposit an excess of the co-reactant's metal; the co-reactant by itself, from the clean face, goes on depositing its own metal", "475 to 500 °C": "the cycles deposit an excess of the co-reactant's metal, off the film's composition; the co-reactant by itself, from the clean face, goes on depositing its own metal", "525 to 550 °C": "the cycles deposit an excess of the co-reactant's metal, off the film's composition, with solid Al4C3 favoured; the co-reactant by itself, from the clean face, goes on depositing its own metal", "575 to 650 °C": "the cycles deposit an excess of the co-reactant's metal, off the film's composition; a dose converts or removes nearly all of the main solid within reach, so the amounts may depend on that assumed depth; the co-reactant by itself, from the clean face, goes on depositing its own metal"}}, "one_simulated_cycle": {"about": "Cycle 100 of rev-vdW-DF2's simulation at 400 °C, on each nm². Only the largest amounts are given.", "doses": [{"dose": "ZrCpCl3", "gases_given_off_less_taken_up": {"H2(g)": 0.18, "AlCl(g)": 0.016, "ZrCpCl3(g)": -0.0053}, "left_after_its_purge": {"Al*": 10, "Zr(cyclo[CCHCHCHCH])*": 2.2, "Zr(Cp)*": 0.86}, "change_in_solids": {"Al(s)": 0.038}}, {"dose": "AlH3(N(CH3)3)", "gases_given_off_less_taken_up": {"H2(g)": 16000000, "AlH3(N(CH3)3)(g)": -11000000, "N(CH3)3(g)": 11000000, "AlH3(g)": 14, "CH4(g)": 0.013}, "left_after_its_purge": {"Al*": 10, "Zr(cyclo[CCHCHCHCH])*": 1.9, "Zr(Cp)*": 1.2}, "change_in_solids": {"Al(s)": 11000000}}]}, "simulated_window_up_to_400_°C": {"rev-vdW-DF2": "none", "r²SCAN+rVV10": "none", "optB88-vdW": "none", "RPBE": "none", "agreement": "No functional has one.", "rev-vdW-DF2, if every adsorbate crowds every other": "none", "rev-vdW-DF2, if a metal atom can join or leave the film with one halogen, as at a kink": "none"}}